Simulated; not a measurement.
{"material": "amorphous Si₂₅Ge₂₂Te₅₃", "family": "infrared chalcogenide glasses", "design": {"base": "Te", "second": "Ge", "second_percent": 22, "third": "Si", "third_percent": 25, "fourth": null, "fourth_percent": 0}, "nominal_atomic_percent": {"Ge": 22.0, "Si": 25.0, "Te": 53.0}, "method": "One cell of this glass, which learned potentials quenched from the melt and DFT then relaxed. One cell's values scatter about the glass's. The melts were cooled under a load, which was chosen to bring six trial glasses near their measured densities. So fast a quench leaves more disorder than a real glass has, and the composition may really crystallise or unmix. VASP then calculated the cells in r²SCAN+rVV10 at one k-point, without spin. A cell counts as relaxed if no force is over 0.15 eV/Å. A learned potential proposes how the ions follow a strain or a field, and directions in which it slides are pinned. That can leave one cell's modulus a fifth too high. The moduli are Voigt's averages, an upper bound. Neighbours are counted within 0.4 Å of the sum of their covalent radii but not across four-membered rings, and their means are over the atoms. The mean bond length averages each kind of bond's median. The formation energy is from the elements' crystals and molecules, whose runs had their own cutoff and k-meshes, with no correction. The electrons' responses are plain r²SCAN's. The spectrum is of independent electrons on a finer mesh, with the empty bands raised by HSE06's shift. Tauc's line is fitted where α is 100,000 to 400,000 per cm. The index is at 1550 nm, from that spectrum alone. The index leaves out the defects' absorption, below the Tauc gap or under 0.25 eV in r²SCAN. A nearly gapless cell's index can be a fifth from the others'.", "check_against_measurements": {"summary": "Against measurements on chalcogenide films and glasses, this method's mean error, and its root-mean-square error in a change, were: density 3% low and 4% (32 cases, and 1 with no value); Young's modulus 14% low and 20% (32 cases); index 7% high and 11% (18 cases); dielectric constant κ 4% high and 24% (8 cases, and 2 with no value); Tauc gap 22% low and 29% (27 cases). Over amorphous materials of all sorts, they were 1% high and 2% for 50 bond lengths, and 1% high and 13% for 53 coordination numbers. Between like materials the Tauc gap did no better than predicting no change. There were too few cases to judge dielectric constant κ. No formation energy or thermal conductivity was compared.", "properties": {"density": {"bar": "met", "least_change_taken_as_resolved": "10%"}, "Young's modulus": {"bar": "missed, with an error in a change of 20%, against a bar of 13% and 44% for predicting no change", "least_change_taken_as_resolved": "22%"}, "refractive index": {"bar": "missed, with an error in a change of 11%, against a bar of 3.5% and 22% for predicting no change", "least_change_taken_as_resolved": "13%"}, "mean bond length": {"bar": "missed, with an error in a change of 2.7% among films, against a bar of 2% and 22% for predicting no change", "least_change_taken_as_resolved": "4%"}, "mean coordination number": {"bar": "missed, with an error in a change of 13% (15% among films), against a bar of 10% and 69% for predicting no change", "least_change_taken_as_resolved": "17%"}}, "failed": {"Tauc gap, between like materials": "an error in a change of 29%, against a bar of 9% and 24% for predicting no change"}}, "atoms_in_the_cell": {"Ge": 22, "Si": 25, "Te": 53}, "density_g_per_cm3": 4.782, "youngs_modulus_gpa": 29.194, "mean_coordination": 2.98, "mean_bond_length_angstrom": 2.602, "formation_energy_ev_per_atom": 0.047, "bulk_modulus_gpa": 20.822, "shear_modulus_gpa": 11.527, "failures": [], "structure_from_the_learned_potential": {"cubic_cell_side_angstrom": 14.674, "positions_angstrom": {"Ge": [[10.255, 9.26, 9.806], [5.981, 3.55, 8.556], [11.303, 3.815, 9.505], [14.434, 3.53, 6.983], [3.029, 13.196, 5.294], [12.676, 11.01, 8.18], [1.361, 7.3, 9.759], [6.917, 6.582, 10.332], [6.431, 6.516, 3.942], [11.604, 12.688, 9.628], [10.388, 13.869, 7.805], [8.709, 4.955, 13.576], [7.303, 2.906, 1.762], [10.482, 5.062, 2.572], [9.474, 6.912, 10.143], [12.662, 3.145, 0.222], [4.37, 3.664, 12.623], [10.13, 13.147, 4.168], [6.276, 10.28, 3.365], [12.853, 6.847, 7.507], [2.478, 11.362, 3.641], [5.851, 1.067, 6.059]], "Si": [[4.06, 1.383, 0.809], [6.919, 12.24, 10.484], [10.657, 12.112, 11.792], [3.392, 5.213, 5.509], [6.722, 13.505, 8.516], [7.078, 7.009, 1.602], [1.026, 5.174, 5.616], [2.675, 14.193, 1.224], [7.107, 12.127, 6.642], [8.515, 0.328, 8.69], [10.223, 13.301, 0.532], [0.917, 8.569, 13.482], [4.937, 9.553, 11.183], [9.466, 12.264, 6.296], [4.422, 8.991, 6.8], [13.623, 6.568, 2.676], [1.341, 1.903, 13.118], [2.78, 9.2, 10.302], [10.572, 0.749, 1.564], [13.967, 14.481, 7.911], [8.611, 13.203, 11.846], [6.599, 9.872, 6.97], [0.069, 8.579, 1.971], [12.151, 0.336, 6.562], [4.26, 6.648, 7.185]], "Te": [[5.142, 1.911, 2.979], [12.973, 1.312, 2.105], [13.709, 2.747, 12.558], [10.086, 2.539, 14.437], [13.869, 4.83, 9.186], [7.894, 13.094, 14.244], [1.78, 0.141, 3.525], [10.947, 10.211, 6.34], [4.033, 3.007, 6.562], [3.412, 5.671, 9.324], [4.892, 11.978, 11.955], [2.547, 2.351, 10.997], [8.155, 4.43, 3.955], [8.135, 2.348, 7.243], [2.335, 3.227, 0.359], [13.012, 8.782, 9.554], [12.101, 13.242, 13.531], [6.728, 6.0, 7.435], [5.677, 7.726, 12.733], [1.157, 1.351, 7.356], [3.52, 11.801, 1.237], [2.287, 8.046, 0.908], [1.078, 6.41, 12.256], [6.177, 4.976, 0.335], [4.034, 5.461, 3.132], [0.348, 4.57, 3.265], [0.18, 12.196, 7.308], [8.037, 9.008, 5.059], [12.035, 2.825, 6.1], [10.12, 11.418, 2.243], [5.644, 1.423, 13.557], [4.662, 0.187, 8.411], [7.11, 9.741, 9.604], [12.969, 5.784, 0.321], [5.887, 12.83, 4.487], [8.835, 0.936, 11.098], [13.398, 9.259, 14.589], [1.477, 10.575, 12.021], [3.922, 9.128, 4.265], [1.224, 14.135, 13.836], [0.001, 10.501, 3.613], [7.027, 4.119, 11.249], [10.122, 5.692, 7.932], [13.302, 14.526, 10.314], [0.723, 7.525, 6.302], [9.513, 6.983, 0.886], [12.654, 13.664, 4.476], [9.012, 0.761, 3.527], [3.165, 10.657, 8.196], [6.233, 9.16, 0.601], [11.67, 6.927, 4.202], [11.055, 5.544, 11.728], [10.158, 9.756, 12.424]]}}, "structure_relaxed_by_dft": {"cubic_cell_side_angstrom": 14.654, "positions_angstrom": {"Ge": [[10.229, 9.193, 9.793], [5.936, 3.495, 8.471], [11.31, 3.772, 9.574], [14.445, 3.518, 7.023], [2.988, 13.209, 5.304], [12.706, 10.954, 8.227], [1.326, 7.267, 9.654], [6.863, 6.527, 10.288], [6.306, 6.599, 3.97], [11.607, 12.625, 9.67], [10.415, 13.819, 7.829], [8.637, 4.95, 13.566], [7.228, 2.939, 1.81], [10.431, 4.991, 2.573], [9.419, 6.823, 10.112], [12.621, 3.134, 0.268], [4.326, 3.692, 12.566], [10.086, 13.099, 4.21], [6.307, 10.369, 3.307], [12.807, 6.834, 7.551], [2.543, 11.374, 3.624], [5.955, 1.018, 6.047]], "Si": [[4.01, 1.444, 0.795], [6.929, 12.231, 10.497], [10.64, 12.05, 11.832], [3.371, 5.261, 5.399], [6.765, 13.507, 8.54], [7.029, 6.99, 1.633], [1.028, 5.174, 5.629], [2.64, 14.233, 1.222], [7.094, 12.129, 6.657], [8.566, 0.35, 8.712], [10.186, 13.271, 0.584], [0.994, 8.579, 13.409], [4.96, 9.519, 11.12], [9.457, 12.204, 6.345], [4.438, 8.967, 6.723], [13.602, 6.551, 2.686], [1.276, 1.939, 13.073], [2.809, 9.173, 10.174], [10.551, 0.727, 1.621], [13.992, 14.474, 7.978], [8.632, 13.196, 11.86], [6.599, 9.864, 6.911], [0.093, 8.544, 1.97], [12.181, 0.298, 6.596], [4.253, 6.619, 7.108]], "Te": [[5.021, 2.028, 3.027], [12.968, 1.287, 2.134], [13.597, 2.738, 12.523], [10.03, 2.513, 14.491], [13.838, 4.851, 9.244], [7.867, 13.124, 14.249], [1.747, 0.157, 3.55], [10.971, 10.166, 6.361], [4.067, 2.986, 6.317], [3.203, 5.436, 9.08], [4.859, 11.957, 11.914], [2.509, 2.326, 10.943], [8.076, 4.482, 3.95], [8.196, 2.352, 7.224], [2.275, 3.283, 0.33], [13.001, 8.709, 9.615], [12.093, 13.155, 13.588], [6.678, 5.996, 7.407], [5.781, 7.708, 12.671], [1.21, 1.361, 7.385], [3.565, 11.865, 1.24], [2.306, 8.017, 0.861], [1.225, 6.426, 12.203], [6.103, 4.968, 0.314], [3.97, 5.537, 3.006], [0.26, 4.503, 3.321], [0.234, 12.172, 7.415], [8.089, 9.039, 5.02], [12.052, 2.776, 6.102], [10.029, 11.373, 2.278], [5.601, 1.436, 13.525], [4.761, 0.296, 8.44], [7.164, 9.771, 9.56], [13.011, 5.759, 0.311], [5.938, 12.999, 4.539], [8.894, 0.949, 11.129], [13.439, 9.222, 14.53], [1.581, 10.579, 11.938], [3.968, 9.14, 4.184], [1.156, 14.156, 13.832], [0.063, 10.511, 3.572], [6.906, 4.045, 11.166], [10.152, 5.588, 7.902], [13.257, 14.502, 10.371], [0.618, 7.544, 6.242], [9.47, 6.911, 0.862], [12.634, 13.578, 4.509], [9.016, 0.76, 3.602], [3.23, 10.673, 8.114], [6.278, 9.243, 0.67], [11.618, 6.907, 4.187], [11.032, 5.557, 11.751], [10.06, 9.681, 12.402]]}}, "run_times": ["melt and quench on a learned NEP in LAMMPS, and an anneal on PET-MAD-S 1.6, 6 runs (100 atoms): 758 to 1,034 s each on 4 vCPUs (AMD EPYC).", "r²SCAN+rVV10 relaxation in VASP, 6 runs (100 atoms): 393 to 938 s each on 16 vCPUs (AMD EPYC, Intel Xeon).", "r²SCAN response to a field in VASP, 2 runs (100 atoms): 2,132 to 3,382 s each on 16 vCPUs (AMD EPYC).", "r²SCAN+rVV10 force constants in VASP, 2 runs (100 atoms): 557 to 637 s each on 16 vCPUs (AMD EPYC, Intel Xeon).", "r²SCAN+rVV10 elastic constants in VASP, 6 runs (100 atoms): 707 to 1,062 s each on 16 vCPUs (AMD EPYC, Intel Xeon).", "HSE06 levels in VASP, 4 runs (100 atoms): 161 to 213 s each on 16 vCPUs (AMD EPYC).", "r²SCAN optical spectrum in VASP, 4 runs (100 atoms): 385 to 815 s each on 16 vCPUs (AMD EPYC, Intel Xeon).", "r²SCAN response to a field in VASP, with no result, 2 runs: 88 to 6,225 s each on 16 vCPUs (AMD EPYC)."]}